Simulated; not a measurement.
{"formula": "Rb3Pb4F12", "space_group": "Im-3", "property": "electric field gradients and quadrupole couplings", "method": {"name": "r²SCAN", "program": "dft", "known_error": "In our tests on 74 crystals, 83 quadrupole couplings of various elements lay typically 10% from the measured ones, and within 25% four times in five, though small ones can be far off."}, "notes": ["The gradients are for atoms at rest. Vzz is the tensor's principal value of largest size. A coupling is the size of eQVzz/h, for the isotope's tabulated quadrupole moment Q (Stone, IAEA, INDC(NDS)-0833, 2021).", "Spin–orbit coupling is left out, which can move the gradients at and beside Pb. In our tests it moved some heavy elements' by next to nothing, and Bi's in Bi₂Se₃ by over half.", "We haven't compared a gradient at Pb with measurement, so the known error doesn't cover it."], "caution": "Some of these results are doubtful; see the notes after them.", "values": {"sites": {"Rb": {"Vzz_1e21_V_per_m2": -4.78, "asymmetry": 0.6, "Vzz_axis": "along ⟨100⟩", "isotope": "87Rb", "quadrupole_coupling_size_MHz": 15.4, "highest_NQR_line_MHz": 8.16}, "Pb": {"Vzz_1e21_V_per_m2": 10.1, "asymmetry": 0.0}, "F": {"Vzz_1e21_V_per_m2": 7.33, "asymmetry": 0.04}}}, "structure": {"cell": {"a": 9.345}, "sites": [["Rb", "6b", 0, 0.5, 0.5], ["Pb", "8c", 0.25, 0.25, 0.25], ["F", "24g", 0, 0.2315, 0.294]], "relaxed_in": "r²SCAN", "starting_structure": "a calculated one from the Alexandria database"}, "ground_state": {"method": "r²SCAN", "program": "dft", "energy_above_hull_meV_per_atom": 61, "magnetic_order": "none"}, "notes_on_the_results": {"notes": ["At Pb and F, a coarser mesh of k-points may change the gradient by up to a quarter, or by 0.04 × 10²¹ V/m² where it is small.", "The remaining notes are on the crystal's structure and ground state.", "In our runs, under 1% of the halogen-rich crystals that began from a measured structure were metals without moments. So the real crystal may distort, split its valences or take moments, and have a gap, though HSE06 seldom opened one in such a metal's own structure."]}, "run_times": {"this_property": ["r²SCAN single point with electric field gradients (19 atoms, 8×8×8 k-mesh): 13 s on 16 vCPUs (Intel Xeon).", "r²SCAN single point with electric field gradients (19 atoms, 6×6×6 k-mesh): 29 s on 4 vCPUs (Intel Xeon).", "Together these used 5.4 vCPU-minutes."]}}